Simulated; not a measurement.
{"formula": "MnCoSi", "space_group": "Pnma", "property": "Bader charges", "method": {"name": "r²SCAN, with Bader's analysis of the density", "program": "our DFT code", "known_error": "In our tests on over 100 crystals, our DFT code's and VASP's mean charges of an element differed by 0.01 e in the median, and by about 0.3 e at most, in perchlorates, where our DFT code's match a calculation with all the electrons."}, "notes": ["A Bader charge is not an oxidation state: in a salt it's usually smaller, and in an alloy it also counts how the atoms share the space.", "Our own script averages the atoms' charges, and gives any maximum of the density on a bond between two like atoms of a non-metal or metalloid to those atoms.", "Electrons between the atoms, as in an electride, count as an atom's unless the density has a maximum there.", "The remaining notes are on the crystal's structure and ground state.", "r²SCAN can give a metal moments that are too large, or that the real one lacks, and can choose the wrong order.", "r²SCAN's large moments on Mn made several metals' volumes over 5% too large in our tests."], "values": {"mean_charges_e": {"Mn": 0.72, "Co": -0.7, "Si": -0.02}, "mean_basin_volumes_Å3": {"Mn": 10.7, "Co": 12.7, "Si": 12.6}}, "structure": {"cell": {"a": 5.766, "b": 3.698, "c": 6.749}, "sites": [["Mn", "4c", 0.017, 0.25, 0.187], ["Co", "4c", 0.1612, 0.25, 0.5583], ["Si", "4c", 0.2755, 0.25, 0.8783]], "relaxed_in": "r²SCAN", "starting_structure": "a measured one from the Crystallography Open Database"}, "ground_state": {"method": "r²SCAN", "program": "our DFT code", "energy_above_hull_meV_per_atom": 0, "magnetic_order": "ferromagnetic"}, "run_times": {"this_property": ["Our DFT code, r²SCAN single point with Bader charges (12 atoms, 600 k-points, spin-polarised): 73 s on 16 vCPUs (AMD EPYC)."]}}